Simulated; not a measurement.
{"formula": "KIn2Br3", "space_group": "I4/mmm", "property": "spin–orbit splittings at the band edges", "method": {"name": "r²SCAN with spin–orbit coupling", "program": "dft", "known_error": "In our tests on 11 semiconductors with no atom heavier than tellurium, r²SCAN's split-off energies were typically 5% under the measured ones (in Carrier and Wei, arXiv:cond-mat/0403409), while its gaps are usually too narrow, and its spin splittings have had only one test against measurement (Sakano et al., arXiv:1205.3005)."}, "notes": ["The bands, and so the gap, were made self-consistent with spin–orbit coupling, with no atom moved.", "The crystal has an inversion, which with time reversal keeps every level twofold, so no band's spins are split.", "Coordinates of k are in the reciprocal axes of the conventional cell.", "The remaining notes are on the crystal's structure and ground state.", "The gap of a halide in r²SCAN+rVV10 is typically 25 to 35% too narrow, by our tests."], "structure": {"cell": {"a": 4.624, "c": 19.697}, "sites": [["K", "2a", 0, 0, 0], ["In", "4e", 0, 0, 0.3338], ["Br", "2b", 0, 0, 0.5], ["Br", "4e", 0, 0, 0.1636]], "relaxed_in": "r²SCAN+rVV10", "starting_structure": "a calculated one from the Alexandria database"}, "values": {"r²SCAN_gap_without_the_coupling_eV": 1.84, "r²SCAN_gap_with_the_coupling_eV": 1.81, "valence_top_at": "near k = (0.5, 0, 0)", "conduction_bottom_at": "zone-boundary point k = (0.5, 0, 0.5)", "valence_spin_splitting_meV": 0, "valence_spin_splitting_coefficient_α_eV_Å": 0, "conduction_spin_splitting_meV": 0, "conduction_spin_splitting_coefficient_α_eV_Å": 0}, "ground_state": {"method": "r²SCAN+rVV10", "program": "dft", "energy_above_hull_meV_per_atom": 50, "magnetic_order": "none"}, "notes_on_the_results": {"notes": ["Without the coupling, neither edge is a threefold level that lies clear of the other bands, so no split-off energy is given."]}, "run_times": {"this_property": ["r²SCAN single point, 2 runs (6 atoms): 5 s (75 k-points) and 11 s (243 k-points) on 4 vCPUs (Intel Xeon).", "r²SCAN single point with band energies, 3 runs (6 atoms, 75 k-points): from 7 s (bands at 51 k-points) to 9 s (bands at 11 k-points) on 4 vCPUs (Intel Xeon), summing to 23 s.", "r²SCAN+SOC single point with band energies (6 atoms, 75 k-points, with a search for the band edges over many further k-points): 7 s on 16 vCPUs (Intel Xeon).", "Together these used 4.5 vCPU-minutes."]}}